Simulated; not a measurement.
{"formula": "Mn3O4", "space_group": "I4_1/amd", "property": "how the gap and the moments change with volume and pressure", "method": {"name": "a calculation under pressure, starting from the crystal as relaxed in LAK", "program": "VASP 6.6.1", "run_in": "LAK", "as_run": ["VASP calculated the response to pressure, in LAK."], "in_general": "The crystal is held at 2% less and more volume, or 1% if its gap is narrow, with its shape and atoms relaxed, in the ground state's own method and magnetic order. The gap is that method's own, and not a hybrid's. No slope counts where the two sides differ widely, as when another band edge or spin state takes over. Our DFT code or VASP gives each cell's forces, stress, moments and levels. Our DFT code relaxes the atoms, and our own scripts do so for VASP, whose stress they correct for its cutoff. They also choose the cells and take differences."}, "structure": {"origin_choice": 2, "cell": {"a": 5.814, "c": 9.53}, "sites": [["Mn", "4a", 0, 0.75, 0.125], ["Mn", "8d", 0, 0, 0.5], ["O", "16h", 0, 0.0284, 0.2562]], "relaxed_in": "LAK", "starting_structure": "a measured one from the Crystallography Open Database"}, "values": {"gap's_slope_with_the_logarithm_of_the_volume_in_eV": 2.78, "gap's_slope_with_pressure_in_meV_per_GPa": -20.5, "least_direct_gap's_slope_with_the_logarithm_of_the_volume_in_eV": 2.75, "growth_of_the_moments_for_1%_more_volume_in_%": 0.16, "bulk_modulus_under_hydrostatic_pressure_in_GPa": 135}, "notes_on_the_results": {"notes": ["VASP calculated the response to pressure, in LAK.", "Under pressure: with 2% less and more volume (steps of 0.02 in ln V), and the shape and atoms relaxed, in the same magnetic order, the pressure changes by +2.84 and −2.57 GPa, which is a bulk modulus of 135 GPa. Each 1% of volume changes a by 0.21% and c by 0.59%.", "The LAK gap changes by −56 meV when squeezed and by +55 meV when stretched, so dE/d ln V is 2.78 eV and dE/dP is −20.5 meV per GPa.", "The least direct gap changes by −55 meV when squeezed and by +55 meV when stretched, so its dE/d ln V is 2.75 eV and its dE/dP is −20.4 meV per GPa.", "The integral of the spin density's size, which is 1.81 μB per atom, changes by −0.34% when squeezed and by +0.31% when stretched, so d ln m/d ln V is 0.16."]}, "run_times": {"this_calculation": ["The learned potential PET-OMat, finite-difference Hessian to precondition DFT's relaxation, 6 runs (14 atoms): 9 to 13 s each on 4 vCPUs, summing to 66 s.", "VASP, LAK relaxation in a fixed cell, 6 runs (14 atoms, 245 k-points, spin-polarised): from 5.8 min (2 steps) to 26 min (7 steps) on 32 vCPUs, summing to 88 min.", "VASP, LAK single point with band energies, 3 runs (14 atoms, 245 k-points, spin-polarised): from 20 min to 24 min (both of those: bands at 76 k-points) on 16 vCPUs, summing to 63 min.", "Together these used 64 vCPU-hours."]}}